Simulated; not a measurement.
{"formula": "SrPdO3", "space_group": "P6_3mc", "property": "Bader charges", "method": {"name": "r²SCAN, with Bader's analysis of the density", "program": "our DFT code", "known_error": "In our tests on over 100 crystals, our DFT code's and VASP's mean charges of an element differed by 0.01 e in the median, and by about 0.3 e at most, in perchlorates, where our DFT code's match a calculation with all the electrons."}, "notes": ["A Bader charge is not an oxidation state: in a salt it's usually smaller, and in an alloy it also counts how the atoms share the space.", "Our own script averages the atoms' charges, and gives any maximum of the density on a bond between two like atoms of a non-metal or metalloid to those atoms.", "The remaining notes are on the crystal's structure and ground state.", "In our tests on compounds of Rh, Ir, Pd, Pt or Au with oxygen or a halogen, the gap in r²SCAN was typically 30 to 50% narrower than HSE06's, which may itself be too wide."], "structure": {"cell": {"a": 5.5, "c": 5.32}, "sites": [["Sr", "2b", "1/3", "2/3", 0], ["Pd", "2a", 0, 0, 0.123], ["O", "6c", 0.1576, 0.8424, 0.3698]], "relaxed_in": "r²SCAN", "starting_structure": "a calculated one from the Open Quantum Materials Database"}, "values": {"mean_charges_e": {"Sr": 1.68, "Pd": 1.37, "O": -1.02}, "mean_basin_volumes_Å3": {"Sr": 17.8, "Pd": 11.0, "O": 13.6}}, "ground_state": {"method": "r²SCAN", "program": "our DFT code", "energy_above_hull_meV_per_atom": 33, "magnetic_order": "none"}, "notes_on_the_results": {"notes": ["The remaining notes are on the crystal's structure and ground state.", "Another structure of this formula, one from OQMD in space group C222_1, lies 24 meV per atom below the crystal."]}, "run_times": {"this_property": ["Our DFT code, r²SCAN single point with Bader charges (10 atoms, 7×7×7 k-mesh): 12 s on 4 vCPUs (AMD EPYC)."]}}